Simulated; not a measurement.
{"subject": "Diffusion of one Cu adatom on Al(111) with Ga in a quarter of its top layer", "series": ["Adatoms on Al(111) with Ga in a quarter of its top layer, in which the adatom changes", "Cu adatoms on Al(111), with a solute in a quarter of its top layer, in which the solute changes"], "substrate": "The cell has Al₆₀Ga₄ and one adatom, in 11.28 × 11.28 Å at 60°, and is 22.4 Å high. It was cut from the fcc crystal (a = 3.990 Å in r²SCAN+rVV10), with close-packed rows along x, and its lowest 32 atoms are held. The added element's arrangement is a chosen model, p(2×2), and wasn't compared with others, such as mixed, clustered or misfitted ones. The clean slab was relaxed in each semilocal method, also from one random shake, which found nothing lower by over 0.02 eV. No other reconstruction was tried, whatever the real face does.", "method": {"r²SCAN+rVV10": "Plane-wave PAW in the DFT code, with a cutoff of 450 eV (the middle of a smooth one), 3 × 3 k-points centred on Γ, Gaussian smearing of 0.15 eV extrapolated to zero, and a dipole correction. Sites and saddles were run without spin, unless a test of each found a lower magnetic state. Each site and saddle is converged to 0.03 eV/Å on DFT's own forces, and each saddle's DFT curvature along its path is negative or nearly zero, unless a doubt says otherwise. Forces had an SCF tolerance of 1e-6 eV an atom, which is looser than the default. Each energy had the default, and the program's search for lower electronic states.", "PBEsol": "Converged in the same way at its own lattice constant (+0.6%), with a cutoff of 420 eV. Its points began at r²SCAN+rVV10's, and it had no search of its own for other sites or paths.", "RPBE": "Converged in the same way at its own lattice constant (+1.9%), with a cutoff of 420 eV. r²SCAN+rVV10's points didn't give its barriers, so it had a search of its own, from those paths.", "search": "The learned potential PET-MAD-S v1.6.0 and then PET-OMAD-S v1.0.0, corrected to this case's 40 r²SCAN+rVV10 points, proposed the structures. From 9 unlike places it found 6 sites and traced 6 paths between sites, and 6 exchanges with one surface atom, of which DFT followed the lowest if it came within about 0.6 eV of the hops. Every energy here is DFT's, but which sites a saddle joins, and the stability of each point in other directions, rest on that corrected potential.", "left_out": "The energies have no zero-point or thermal part, and no spin–orbit coupling. The cell is neutral, and the surface has no defects but those named."}, "known_errors": ["No measurement on a strained, capped, alloyed or partly covered metal was compared. Against 87 measured barriers on flat faces, mostly of metals, r²SCAN+rVV10's median error is 26% (0.08 eV), more often too high than too low, which misses our mark of 20%. Between cases that share an adatom or a substrate and differ by over 0.1 eV, it has the right order in 169 of 186 pairs, with a mean error of 47% of the mean difference. The measurements have errors too, and those of different laboratories sometimes differ severalfold. On the 67 that all three have, the median errors are 25% in r²SCAN+rVV10, 26% in PBEsol and 19% in RPBE.", "Against 26 measured adsorption energies of metal atoms, nearly all on metals, r²SCAN+rVV10's median error is 26% (0.53 eV; always guessing the measured median gives 15%), and it binds too strongly in 21. That misses our mark of 10%.", "A harder search from other starts, begun on another potential, was made for 24 random cases of this sort. It changed none of 31 barriers by over 0.03 eV, and 2 more had a value in only one of the searches. Rearranged structures are only met by chance, and it met one over 0.1 eV below the usual search's lowest in 1 of those cases. In one its lowest site was 1.6 eV (20%) higher.", "In 15 random cases on flat metals, two more layers with a finer k-mesh and more vacuum changed barriers by a mean of 0.01 eV (2% of their mean size) and at most 0.03 eV, and adsorption energies by a mean of 0.04 eV (1% or less of their mean size) and at most 0.14 eV. In 1 case the larger cell gave no barrier. In one more the two cells' lowest sites were unlike structures, 2.8 eV apart.", "In 11 random cases on flat metals, a wider cell changed barriers by a mean of 0.01 eV (3% of their mean size) and at most 0.07 eV, and adsorption energies by a mean of 0.04 eV (1% of their mean size) and at most 0.11 eV. In one more the two cells' lowest sites were unlike structures, 1.1 eV apart."], "meanings": "An adsorption energy is from the clean slab and the free atom, and is negative where the atom binds. A barrier for hopping is the highest saddle on the lowest route that was found from the adatom's lowest site to a copy of it, less that site's energy. A structure counts as rearranged, and not as a site, if an atom of the slab has left its place, or if the adatom lies over 2 Å below where it would touch the slab from above (by covalent radii). In an exchange the adatom takes a surface atom's place, and that atom becomes the adatom. Its barrier also counts from the lowest site.", "doubts": ["Some of these results are doubtful; see the notes after them."], "energies_eV": {"barrier for hopping, in the easiest direction": {"r²SCAN+rVV10": 0.103, "PBEsol": 0.091, "RPBE": 0.146}, "barrier for exchange with a surface atom": {"r²SCAN+rVV10": 0.196, "PBEsol": 0.152, "RPBE": 0.176}, "adsorption energy": {"r²SCAN+rVV10": -3.1, "PBEsol": -3.162, "RPBE": -2.458}}, "agreement_between_methods": ["The barrier for hopping spans 0.055 eV among these 3 methods, or 49% of their mean size.", "The adsorption energy spans 0.704 eV among these 3 methods, or 24% of their mean size.", "Of the easiest hop and exchange, the easiest hop is lower in r²SCAN+rVV10, PBEsol and RPBE.", "They agree on the sign of each energy that more than one of them gives."], "rates_per_second": {"about": "At 25, 100, 250 and 400 °C, for crossing one copy of that saddle from the site that its barrier counts from, by transition-state theory with no tunnelling or recrossing. Every method takes r²SCAN+rVV10's prefactors, which treat the adatom alone, on a held slab, as a quantum harmonic oscillator. The prefactors haven't been checked against measurements, and an error of 0.1 eV in a barrier changes a rate 49-fold at 25 °C and 5.6-fold at 400 °C.", "hopping, in the easiest direction": {"prefactor": "2.8e12, 2.8e12, 2.8e12, 2.8e12 (from vibrations of 3.4, 3.4 and 5.0 THz at the site, and 4.2 and 4.9 THz across the saddle)", "note": "The barrier is under 3 kT from 100 °C in PBEsol, and from 250 °C in r²SCAN+rVV10, and from 400 °C in RPBE. The motion is then no longer by separate hops, and the rate is only a scale.", "r²SCAN+rVV10": "5.1e10, 1.1e11, 2.8e11, 4.7e11", "PBEsol": "8.1e10, 1.6e11, 3.7e11, 5.8e11", "RPBE": "9.5e9, 3.0e10, 1.1e11, 2.2e11", "fastest_over_slowest": "8.5, 5.5, 3.4, 2.6"}, "exchange with a surface atom": {"prefactor": "2.8e12, 2.8e12, 2.8e12, 2.8e12 (assumed to be that for hopping in the easiest direction, so these rates may be tenfold off or more)", "note": "The barrier is under 3 kT from 400 °C in PBEsol. The motion is then no longer by separate hops, and the rate is only a scale.", "r²SCAN+rVV10": "1.4e9, 6.3e9, 3.6e10, 9.5e10", "PBEsol": "7.5e9, 2.5e10, 9.6e10, 2.0e11", "RPBE": "3.0e9, 1.2e10, 5.6e10, 1.3e11", "fastest_over_slowest": "5.5, 3.9, 2.7, 2.1"}}, "routes_in_r²SCAN+rVV10": {"barrier for hopping, in the easiest direction": "Routes of this height span the whole plane. On the corrected potential one of them has 6 moves, of 1.7, 0.8, 0.7, 0.8, 0.8 and 1.7 Å, and advances by (-2.8, -4.9) Å.", "barrier for exchange with a surface atom": "On the corrected potential the Ga atom that is pushed out ends 4.3 Å from where the adatom was."}, "sites_and_saddles_in_r²SCAN+rVV10": {"lowest site": {"place": "an hcp hollow (above an atom of the second layer)", "nearest_neighbours_A": "3 Al at 2.38", "height_over_the_clean_slab's_outermost_atom_A": 1.65, "most_displaced_atom_of_the_slab": "Al, by 0.10 Å", "adatom's_Hirshfeld_moment_muB": 0.0, "change_in_the_work_function_eV": -0.05, "atoms_around_the_adatom_A": "Cu 0.00 0.00 0.00; Al 0.00 -1.72 -1.65; Al 1.49 0.86 -1.65; Al -1.49 0.86 -1.65; Ga 2.84 -1.64 -1.64; Ga -2.84 -1.64 -1.64; Ga 0.00 3.28 -1.64; Al 0.00 0.00 -3.94"}, "saddle of the hop": {"energy_over_the_lowest_site_eV": 0.103, "place": "0.4 Å from a bridge", "nearest_neighbours_A": "2 Al at 2.34, 1 Ga at 2.49", "height_over_the_clean_slab's_outermost_atom_A": 1.58, "most_displaced_atom_of_the_slab": "Al, by 0.20 Å", "adatom's_Hirshfeld_moment_muB": 0.0, "change_in_the_work_function_eV": -0.04, "adatom's_rough_share_of_the_motion_along_the_path": 0.65, "atoms_around_the_adatom_A": "Cu 0.00 0.00 0.00; Al 0.43 1.61 -1.64; Al -1.18 -1.18 -1.64; Ga 1.77 -1.02 -1.41; Al -2.36 1.36 -1.50; Al 3.23 1.43 -1.61; Al 0.37 -3.51 -1.61; Al -1.03 0.59 -3.88"}, "saddle of the exchange": {"energy_over_the_lowest_site_eV": 0.196, "nearest_neighbours_A": "1 Ga at 2.26, 1 Al at 2.28, 1 Al at 2.45, 1 Al at 2.68", "height_over_the_clean_slab's_outermost_atom_A": 1.31, "most_displaced_atom_of_the_slab": "Ga, by 1.12 Å, with its neighbours 1 Cu at 2.26, 1 Al at 2.46 Å", "adatom's_Hirshfeld_moment_muB": 0.0, "change_in_the_work_function_eV": 0.06, "adatom's_rough_share_of_the_motion_along_the_path": 0.05, "atoms_around_the_adatom_A": "Cu 0.00 0.00 0.00; Ga -1.48 1.63 -0.50; Al 0.62 -1.66 -1.43; Al 1.85 0.99 -1.26; Al -2.12 -1.13 -1.18; Al 0.43 0.23 -3.60; Al 0.39 3.51 -1.32; Al 3.42 -1.43 -1.37"}, "end of the exchange": {"nearest_neighbours_A": "1 Ga at 2.44, 1 Al at 2.47, 1 Al at 2.48, 2 Al at 2.51, 2 Al at 2.65, 1 Al at 2.71", "height_over_the_clean_slab's_outermost_atom_A": -0.42, "most_displaced_atom_of_the_slab": "Ga, by 1.83 Å, with its neighbours 1 Cu at 2.44, 2 Al at 2.64 Å", "place": "in the place of the atom that it pushed out", "adatom's_Hirshfeld_moment_muB": 0.0, "change_in_the_work_function_eV": 0.1, "atoms_around_the_adatom_A": "Cu 0.00 0.00 0.00; Ga -0.03 1.47 1.95; Al 1.42 -0.38 -1.99; Al -1.43 -0.38 -1.98; Al 1.40 -2.05 0.34; Al -1.41 -2.05 0.35; Al 2.57 0.51 0.40; Al -2.57 0.52 0.41; Al -0.01 2.04 -1.79; Al 1.42 3.08 0.43; Al -1.44 3.09 0.43; Al -0.01 -2.84 -1.96; Al 2.80 2.10 -1.92; Al -2.81 2.11 -1.92"}, "other site 1": {"energy_over_the_lowest_site_eV": 0.013, "place": "an fcc hollow (above no atom of the second layer)", "nearest_neighbours_A": "3 Al at 2.39", "height_over_the_clean_slab's_outermost_atom_A": 1.66, "most_displaced_atom_of_the_slab": "Al, by 0.11 Å", "adatom's_Hirshfeld_moment_muB": 0.0, "change_in_the_work_function_eV": -0.07, "atoms_around_the_adatom_A": "Cu 0.00 0.00 0.00; Al 0.00 1.73 -1.65; Al -1.50 -0.86 -1.65; Al 1.50 -0.86 -1.65; Ga 2.83 1.63 -1.64; Ga -2.83 1.63 -1.64; Ga 0.00 -3.26 -1.64"}}, "in_the_other_searches": {"RPBE": {"lowest site": {"place": "an hcp hollow (above an atom of the second layer)", "nearest_neighbours_A": "3 Al at 2.44", "size_of_the_adatom's_moment_muB": 0.0}, "saddle of the easiest hop": {"place": "0.4 Å from an hcp hollow (above an atom of the second layer)", "nearest_neighbours_A": "1 Al at 2.38, 1 Ga at 2.40, 1 Al at 2.50", "size_of_the_adatom's_moment_muB": 0.0}}}, "clean_surface": {"work_function_eV": {"r²SCAN+rVV10": 4.16, "PBEsol": 4.11, "RPBE": 3.94}}, "free_atom": {"moment_muB": {"r²SCAN+rVV10": 1.0, "PBEsol": 1.0, "RPBE": 1.0}}, "notes_on_the_results": {"doubts": ["The search met a structure in which the atom has gone beneath the surface, or displaced or reacted with its atoms, and which is 0.08 eV lower in RPBE. So any barriers are those of a metastable adatom, and the barrier to that structure, which wasn't calculated, may be lower."]}, "run_times": ["r²SCAN+rVV10 relaxation of a bulk metal in the DFT code (1 atoms): 7 s on 8 vCPUs (AMD EPYC).", "r²SCAN+rVV10 relaxation of a clean slab (64 atoms): 85 s on 16 vCPUs (AMD EPYC).", "search for sites and paths on the learned potential PET-MAD-S v1.6.0 (65 atoms): 329 s on 8 vCPUs (AMD EPYC).", "r²SCAN+rVV10 single points that steer the search in the DFT code, 6 runs (65 atoms): 9 to 16 s each on one H100.", "search for sites and paths on the learned potential PET-OMAD-S v1.0.0, corrected to the DFT points so far, 8 runs (65 atoms): 231 to 432 s each on 8 vCPUs (AMD EPYC, Intel Xeon).", "r²SCAN+rVV10 points that settle a minimum, and its search for lower states, in the DFT code, 3 runs (65 atoms): 23 to 29 s each on one H100.", "r²SCAN+rVV10 points that settle a saddle, and its search for lower states, in the DFT code, 5 runs (65 atoms): 26 to 38 s each on one H100.", "r²SCAN+rVV10 single point of a clean slab, with the search for lower states, in the DFT code (64 atoms): 14 s on one H100.", "r²SCAN+rVV10 states of a free atom in the DFT code (1 atoms): 31 s on 8 vCPUs (AMD EPYC).", "r²SCAN+rVV10 single points for the adatom's vibrations in the DFT code, 2 runs (65 atoms): 17 to 18 s each on one H100.", "PBEsol relaxation of a bulk metal in the DFT code (1 atoms): 5 s on 8 vCPUs (AMD EPYC).", "PBEsol relaxation of a clean slab, 2 runs (64 atoms): 8 to 14 s each on one H100.", "PBEsol single point of a clean slab, with the search for lower states, in the DFT code (64 atoms): 12 s on one H100.", "PBEsol states of a free atom in the DFT code (1 atoms): 11 s on 8 vCPUs (AMD EPYC).", "PBEsol points that settle a minimum, and its search for lower states, in the DFT code, 2 runs (65 atoms): 18 to 21 s each on one H100.", "PBEsol points that settle a saddle, and its search for lower states, in the DFT code, 4 runs (65 atoms): 20 to 30 s each on one H100.", "RPBE relaxation of a bulk metal in the DFT code (1 atoms): 6 s on 8 vCPUs (AMD EPYC).", "RPBE relaxation of a clean slab, 2 runs (64 atoms): 10 to 15 s each on one H100.", "RPBE single point of a clean slab, with the search for lower states, in the DFT code (64 atoms): 13 s on one H100.", "RPBE states of a free atom in the DFT code (1 atoms): 11 s on 8 vCPUs (AMD EPYC).", "RPBE points that settle a minimum, and its search for lower states, in the DFT code, 4 runs (65 atoms): 20 to 23 s each on one H100.", "RPBE points that settle a saddle, and its search for lower states, in the DFT code, 5 runs (65 atoms): 23 to 28 s each on one H100.", "RPBE single points that steer the search in the DFT code, 4 runs (65 atoms): 10 to 20 s each on one H100."]}